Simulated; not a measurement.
{"formula": "Y2RuAu", "space_group": "P4/mmm", "property": "pair of antisites", "of": {"defect": "Au and Ru on each other's sites", "charge": 0}, "method": {"name": "r²SCAN supercell, relaxed in a fixed cell", "program": "dft", "known_error": "It wasn't checked against measurement; in our tests larger cells changed it by up to 0.52 eV, and may change it by more where the two atoms aren't neighbours or leave their sites."}, "notes": ["Two nearby atoms of unlike elements, from among Au, Ru and Y, were exchanged in a supercell of 48 atoms that repeats every 10.5 Å, and all atoms were relaxed in the fixed cell.", "The values leave out spin–orbit coupling."], "structure": {"cell": {"a": 3.452, "c": 7.148}, "sites": [["Y", "2g", 0, 0, 0.2324], ["Ru", "1c", 0.5, 0.5, 0], ["Au", "1d", 0.5, 0.5, 0.5]], "relaxed_in": "r²SCAN", "starting_structure": "a calculated one from the Alexandria database"}, "values": {"energy_to_exchange_two_nearby_atoms_eV": 0.76}, "ground_state": {"method": "r²SCAN", "program": "dft", "energy_above_hull_meV_per_atom": 0, "magnetic_order": "none"}, "notes_on_the_results": {"notes": ["The cheapest pair is Au–Ru (3.57 Å), whose exchange takes 0.76 eV.", "The mean distance to the atoms that were nearest to each site goes from 3.22 to 3.17 Å with Ru on Au's site (8 Y and 4 Au, which end at 3.03 to 3.44 Å) and from 2.95 to 3.01 Å with Au on Ru's site (8 Y).", "A learned potential (PET-OMat) gave DFT its first guess, and found no other low minimum by pushing the atoms around this pair, leaving aside any in which it goes back. Further pairs were relaxed only with that potential, which puts Au–Y (3.10 Å) and Ru–Y (2.95 Å) higher, though it can misrank them."]}, "run_times": {"this_property": ["The learned potential PET-OMat, relaxations of a supercell with an antisite pair (48 atoms, 3 defect positions): 21 s on 16 vCPUs (Intel Xeon).", "r²SCAN relaxation in a fixed cell, 2 runs (48 atoms, 3×3×3 k-mesh, 4 steps): 71 to 82 s each on 16 vCPUs.", "r²SCAN single point, 4 runs: from 35 s (4 atoms, 2,160 k-points) to 5.7 min (48 atoms, 3×3×3 k-mesh, spin-polarised) on 16 vCPUs (Intel Xeon), summing to 17 min.", "r²SCAN single point (4 atoms, 324 k-points): 15 s on 4 vCPUs (Intel Xeon).", "Together these used 5.2 vCPU-hours.", "Its runs, timed or not, include those on the perfect crystal."]}}